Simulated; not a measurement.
{"formula": "BaP", "space_group": "P-62m", "property": "refractive index and optical absorption", "method": {"name": "r²SCAN+rVV10 by independent particles, moved to HSE06's gap, without excitons, local fields, phonons or spin–orbit coupling", "program": "dft", "known_error": "In our tests on 54 crystals with direct gaps over 1.2 eV, it missed the refractive index measured below the gap by 3% on average, while Abbe numbers were about a quarter too high, and absorption near the edge was often only half the measured."}, "notes": ["Local fields, which are strong in a molecule or a molecular ion, would lower the index most along its bonds, and can halve the birefringence.", "The onsets share the error of HSE06's gap. In our tests on 150 semiconductors to which it gave 1 to 4 eV, HSE06 missed the measured gap by 0.3 eV on average, and was up to about 1 eV too narrow in ionic ones."], "caution": "The crystal's structure or ground state is in some doubt; see the notes after the results.", "structure": {"cell": {"a": 8.471, "c": 6.382}, "sites": [["Ba", "3f", 0.3006, 0, 0], ["Ba", "3g", 0.6375, 0, 0.5], ["P", "2e", 0, 0, 0.3252], ["P", "4h", "1/3", "2/3", 0.1799]], "relaxed_in": "r²SCAN+rVV10", "starting_structure": "a calculated one from the Open Quantum Materials Database"}, "values": {"refractive_index_at_long_wavelengths": 2.69, "electronic_permittivity": 7.23, "refractive_index_at_589_nm": 3.03, "refractive_index_at_589_nm_by_polarisation": {"across c": 2.84, "along c": 3.54}, "birefringence_at_long_wavelengths": 0.381, "birefringence_at_589_nm": 0.701, "abbe_number": null, "onset_of_direct_absorption_at_1_per_μm_eV": 1.7, "onset_above_band_gap_eV": 0.41, "onset_of_direct_absorption_at_10_per_μm_eV": 1.85, "direct_absorption_at_589_nm_per_μm": 21, "efficiency_of_an_ideal_solar_cell_0.5_μm_thick_by_direct_absorption_percent": 22.1}, "ground_state": {"method": "r²SCAN+rVV10", "program": "dft", "energy_above_hull_meV_per_atom": 3, "magnetic_order": "none"}, "notes_on_the_results": {"notes": ["Every transition is moved up by 0.47 eV, which makes the least direct gap 1.31 eV, as in HSE06. The band gap in HSE06 is 1.28 eV, and without phonons nothing is absorbed between the two.", "The transition across r²SCAN+rVV10's least direct gap, at A, is weak: its Kane energy 2|p|²/m is 0.06 eV, as a mean over polarisations (0.08 across c and 0.00 along c). That is summed over the 2 transitions within about 0.03 eV of the lowest. The first transition at that point whose mean Kane energy is 1 eV or more lies 2.25 eV higher.", "Direct absorption that is under 1 per μm, but can still matter in a thick piece, begins at the least direct gap of 1.31 eV.", "Some polarisation reaches 1 per μm at 1.65 eV, and at 1.77 eV all of them do, a spread of 0.12 eV. By axis, it is first reached at 1.77 eV across c and 1.65 eV along c.", "Up to 8 eV, the mean ε₂, smoothed, has peaks of 5.3 at 2.1 eV, 11 at 4.5 eV and 6.0 at 6.5 eV.", "Light of 589 nm lies above the direct gap, so the index there is the real part of a complex one, which we haven't tested and which can change fast with the wavelength. The mean index doesn't rise from 656 nm to 486, where it is 3.34 and 2.59, so it has no Abbe number.", "Sunlight (AM1.5G) offers 36.2 mA/cm² above the band gap of 1.28 eV, of which a film 500 nm thick on a mirror, with no reflection at its front, absorbs 24.6. With only the radiative loss of a perfect absorber with that gap, a film's efficiency would be 22.1%.", "The remaining notes are on the crystal's structure and ground state.", "At its size, the gap in r²SCAN+rVV10 is typically 20 to 40% too narrow, by our tests, and can be under half the real one."]}, "run_times": {"this_property": ["HSE06 single point with band energies (12 atoms, 80 k-points, bands at 5 k-points): 43 s on 16 vCPUs (AMD EPYC).", "r²SCAN+rVV10 single point with independent-particle optics, 2 runs (12 atoms, 150 k-points): 54 s (1 k-point for the optics, 50 empty bands) and 15 min (99 empty bands) on 4 vCPUs (AMD EPYC).", "Together these used 74 vCPU-minutes."]}}